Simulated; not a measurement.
{"formula": "MoFeP2", "space_group": "P6_3/mmc", "property": "orbital make-up of the electronic states", "method": {"name": "r²SCAN, with Löwdin's projections of the states", "program": "our DFT code", "known_error": "In our tests on 61 crystals, our DFT code and VASP agreed within 0.05 eV on a centre and 1 point on a share nine times in ten, but another choice of orbitals often changes a share by 10 to 60% of itself, and typically moves a centre by 0.1 eV, or by 0.3 for an early metal's d and 0.7 for a metal's p."}, "notes": ["Our DFT code projects the states on free atoms' orbitals, made orthogonal by Löwdin's method, and our own script averages over energy, so counts and shares are approximate.", "A shell's centre is the mean energy of the middle 80% of its filled states, over all its element's atoms, and its marks are the means around their 10% and 90% points. Its count includes its share of the bonds, so a formally empty shell has one too.", "Energies are from the Fermi level, and states are counted down to −12 eV, or −17 for Mo 4d and P 3p. A shell may have gaps between its marks, so its centre is a mean and needn't be a level. Weight in a distant band can pull a mark far out, and the centre too.", "Densities of states are of both spins, and are converged to about 5%, except beside narrow peaks and in dips. Those at the Fermi level are averaged over about 0.1 eV, so beside a steep edge they take in its tail.", "The rest of the states lies in shells that aren't named, such as most elements' outer s, or in no orbital, as between the atoms. Most metals' empty p shells aren't projected on, so their neighbours' counts and shares take in part of that weight.", "The remaining notes are on the crystal's structure and ground state.", "r²SCAN puts the magnetic metals Cr, Fe and Co too low in energy beside many of their compounds, so one that has been made can seem unstable, most of all where that element is among its competing phases.", "r²SCAN can give a metal moments that are too large, or that the real one lacks, and can choose the wrong order."], "values": {"filled_shells": {"Mo 4d": {"electrons_per_atom": 5.5, "centre_eV": -3.42, "lower_mark_eV": -8.1, "upper_mark_eV": -0.9}, "Fe 3d": {"electrons_per_atom": 6.9, "centre_eV": -2.8, "lower_mark_eV": -5.4, "upper_mark_eV": -0.8}, "P 3p": {"electrons_per_atom": 3.6, "centre_eV": -4.83, "lower_mark_eV": -7.2, "upper_mark_eV": -2.1}}, "states_at_the_fermi_level_per_eV_per_atom": 0.32, "mean_states_per_eV_per_atom_in_ranges_from_the_fermi_level": {"−1.5 to 0 eV": 0.54, "−0.3 to 0 eV": 0.29, "0 to 0.3 eV": 0.39, "0 to 1.5 eV": 0.51}, "shares_at_the_fermi_level_percent": {"Fe 3d": 55, "Mo 4d": 28, "P 3p": 12, "the rest": 5}, "states_at_the_fermi_level_per_eV_per_atom_of_its_element": {"Mo 4d": 0.36, "Fe 3d": 0.71, "P 3p": 0.08}}, "structure": {"cell": {"a": 3.24, "c": 11.803}, "sites": [["Mo", "2b", 0, 0, 0.25], ["Fe", "2a", 0, 0, 0], ["P", "4f", "1/3", "2/3", 0.1164]], "relaxed_in": "r²SCAN", "starting_structure": "a calculated one from the Alexandria database"}, "ground_state": {"method": "r²SCAN", "program": "our DFT code", "energy_above_hull_meV_per_atom": 43, "magnetic_order": "antiferromagnetic"}, "notes_on_the_results": {"notes": ["Within 1.5 eV of the Fermi level the density of states, per eV and atom and averaged over about 0.1 eV, is highest (0.89) at +1.15 eV. Within 1.5 eV of the Fermi level it is lowest (0.28) at −0.20 eV."]}, "run_times": {"this_property": ["Our DFT code, r²SCAN single point with density of states (8 atoms, 507 k-points, 3,174-point k-mesh for the density of states, spin-polarised): 28 s on 16 vCPUs (AMD EPYC)."]}}